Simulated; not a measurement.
{"series": "Guests making the same hops into vacancies of amorphous Ta₇₅Si₂₅, in which only the guest changes", "guest": "Ru", "host": "amorphous Ta₇₅Si₂₅", "what": "One Ru atom on a site of Ta, hopping into a vacancy of that site's element beside it. A real glass needn't diffuse by vacancies, which can close up, above all when it's warm.", "method": "Plane-wave PAW DFT in our DFT code, in neutral cells at the host's own lattice, with a Gaussian smearing of 0.1 eV and no vibrational terms. r²SCAN relaxed the atoms to about 0.025 eV/Å, and ran climbing-image elastic bands to 0.06, at the one k-point (¼, ¼, ¼) and without the program's default test that a top has only one unstable direction. Its energies are single points with a search for lower electronic states, on a shifted 2×2×2 mesh, with a smooth cutoff centred on 510 eV, and are extrapolated to no smearing. PBEsol and RPBE have the same structures, scaled to the host's volume in that functional, with no relaxation or search of their own, so a very low barrier can come out negative. They start from r²SCAN's state, or for a foreign guest from V to Ni afresh, with a moment on it.", "search": "The learned potential PET-MAD-S 1.6 tried 24 random vacancies, each with up to three of its nearest like atoms. 19 stayed open at both ends of a hop with a barrier, and each took its easiest such hop. r²SCAN ran 12 of them for the host's own atom, and these are among those that it confirmed. So they aren't a fair sample of all its sites, and probably favour that atom over a guest. A guest starts from that atom's band. The potential also relaxed three bowed paths for it, and r²SCAN ran the lowest that went another way, if that was about as low. Other neighbours' hops, and the vacancy's way back round the guest, weren't tried.", "definitions": "The substitution energy is that of exchanging a host atom for the guest, with both elements as reservoirs. It and the binding count from any lower state to which the host relaxed once its atom was put back (host_settled_by_eV). A vacancy's formation energy is against its own element too. The binding is positive where the guest makes the vacancy cheaper to form. The barrier is the path's top over its start. The activation over the host's own atom is the guest's barrier, less that atom's on the same hop and less the binding. An element's reference is its crystal, relaxed in each functional: hexagonal close-packed Ru; body-centred cubic Ta. A rate is (kT/h) exp(−barrier/kT), with that prefactor assumed, for a guest that is already at the start. It ignores the hop back, and so is no rate of diffusion. Neighbours lie within 0.45 Å of the sum of the two covalent radii. Charges and volumes are Bader's, and are null where the program warned of unstable basins at or beside the guest, and for Be, whose charges proved erratic. Moments are Hirshfeld's, and in a host that is otherwise no magnet a small one on the cell alone may be an artefact. atoms_near lists those within 3.6 Å of the guest, by their x, y and z from it in Å. band is at the one k-point, and gives each image's distance of the guest from its start in Å, and its energy in eV. Of the other bands, an unfinished one was usually stopped as too high, so its top is no saddle, and one to no well ends under 0.05 eV below its top. band's_warnings are the program's own codes. estimated_change_at_a_relaxed_volume_eV comes from the pressures and the bulk modulus, and isn't included in any value.", "lab_check": "This sort of host hasn't been checked. In metallic glasses, changes between guests in the main method's mean activation over the host's own atom missed those in measured activation energies of diffusion by 105% of their size.", "known_errors": "Sites differ, and one guest's barriers in one host scatter by a median 60% of their mean. A missed path leaves a barrier too high. Twice as many bowed paths from another seed moved 48 barriers by a mean of 0.000 eV (0.0% of their mean size). Going from the one k-point to the mesh moved 1309 barriers of voids and vacancies by a mean of 0.05 eV (5% of their mean size), and a 3×3×3 mesh then moved 16 voids' barriers by a mean of 0.02 eV (1% of their mean size). VASP's r²SCAN, on the same structures, differed from 23 barriers by a mean of 0.005 eV (0.5% of their mean size). The test of a top's order left 13 voids' barriers unchanged, 12 of them in metallic glasses. Three more, in trial cells of nitrides, gave no comparison, as the repeat found a lower start. No larger cell was tried.", "the_host": {"cells": "3 periodic cells with no surface, chosen from four or five for a low energy and no strong Bragg peak, though so small a cell can be partly ordered or demixed. Learned potentials quenched them from the melt (NEP89, under 1 GPa, at about 4 and 60 K/ps). The learned PET-MAD-S 1.6 annealed each briefly and kept whichever of 770 or more local disturbances, swaps of unlike atoms among them, lowered it, and r²SCAN relaxed it to about zero stress. Such a glass can still settle further, and a deposited film can be more porous, less pure or crystalline.", "atoms_in_a_cell": {"Si": 25, "Ta": 75}, "in_r²SCAN_without_spin": {"density_g_cm3": 13.92, "one_cell's_rough_bulk_modulus_GPa": 210, "states_at_the_Fermi_level_per_eV_and_atom": 0.59, "mean_Bader_charges_e": {"Si": -1.31, "Ta": 0.44}}}, "over_the_hops": {"on_Ta_sites": {"substitution_energy_eV": {"count": 4, "mean": {"r²SCAN": -0.75, "PBEsol": -0.71, "RPBE": -0.7}, "r²SCAN's_range": [-1.21, -0.19], "r²SCAN's_standard_error": 0.24, "methods'_agreement_beyond_0.05_eV": {"on_each_member's_sign": {"agree": 4, "disagree": 0}, "on_each_pair's_order": {"agree": 5, "disagree": 0, "too_close_to_tell": 1}}}, "binding_to_the_vacancy_eV": {"count": 4, "mean": {"r²SCAN": -0.02, "PBEsol": -0.05, "RPBE": -0.01}, "r²SCAN's_range": [-0.28, 0.32], "r²SCAN's_standard_error": 0.14, "methods'_agreement_beyond_0.05_eV": {"on_each_member's_sign": {"agree": 4, "disagree": 0}, "on_each_pair's_order": {"agree": 6, "disagree": 0}}}, "barrier_eV": {"count": 4, "mean": {"r²SCAN": 1.22, "PBEsol": 1.09, "RPBE": 1.11}, "r²SCAN's_range": [0.99, 1.46], "r²SCAN's_standard_error": 0.11, "methods'_agreement_beyond_0.05_eV": {"on_each_member's_sign": {"agree": 4, "disagree": 0}, "on_each_pair's_order": {"agree": 6, "disagree": 0}}}, "activation_over_the_host's_own_atom_eV": {"count": 4, "mean": {"r²SCAN": 0.76, "PBEsol": 0.74, "RPBE": 0.66}, "r²SCAN's_range": [0.38, 1.28], "r²SCAN's_standard_error": 0.2, "methods'_agreement_beyond_0.05_eV": {"on_each_member's_sign": {"agree": 4, "disagree": 0}, "on_each_pair's_order": {"agree": 6, "disagree": 0}}}}}, "hops": [{"hop": 1, "cell": 1, "between_sites_of": "Ta", "barrier_eV": {"r²SCAN": 1.08, "PBEsol": 0.96, "RPBE": 1.02}, "end_over_start_eV": {"r²SCAN": 0.22, "PBEsol": 0.09, "RPBE": 0.17}, "substitution_energy_eV": {"r²SCAN": -1.07, "PBEsol": -1.05, "RPBE": -1.0}, "binding_to_the_vacancy_eV": {"r²SCAN": -0.28, "PBEsol": -0.34, "RPBE": -0.24}, "activation_over_the_host's_own_atom_eV": {"r²SCAN": 1.28, "PBEsol": 1.29, "RPBE": 1.18}, "barrier_of_the_host's_own_atom_eV": {"r²SCAN": 0.08, "PBEsol": 0.02, "RPBE": 0.08}, "vacancy's_formation_energy_with_no_guest_eV": {"r²SCAN": 2.82, "PBEsol": 2.83, "RPBE": 2.61}, "log10_of_the_hop's_rate_per_s": {"100 °C": {"r²SCAN": -1.7, "PBEsol": -0.1, "RPBE": -0.8, "spread": 1.6}, "400 °C": {"r²SCAN": 5.0, "PBEsol": 5.9, "RPBE": 5.5, "spread": 0.9}}, "in_r²SCAN": {"with_no_vacancy": {"distance_from_the_site_Å": 0.1, "neighbours": {"Si": {"count": 2, "shortest_Å": 2.46, "mean_Å": 2.46}, "Ta": {"count": 10, "shortest_Å": 2.57, "mean_Å": 2.9}}, "charge_e": -1.35, "volume_Å³": 18.7, "moment_μB": 0.0}, "at_the_start": {"neighbours": {"Si": {"count": 2, "shortest_Å": 2.43, "mean_Å": 2.45}, "Ta": {"count": 9, "shortest_Å": 2.59, "mean_Å": 2.92}}, "charge_e": -1.29, "volume_Å³": 20.3, "moment_μB": 0.0, "atoms_near": "Si -0.56 -1.82 -1.51; Si -1.48 1.96 0.22; Ta -1.75 0.08 1.91; Ta 1.46 -0.06 -2.16; Ta 2.58 0.80 0.59; Ta 0.83 2.55 -1.05; Ta -1.04 -2.52 1.02; Ta -1.53 0.57 -2.45; Ta 0.47 1.84 2.31; Ta -3.21 -0.60 -0.44; Ta 0.92 -1.49 2.81"}, "at_the_top": {"neighbours": {"Si": {"count": 1, "shortest_Å": 2.51, "mean_Å": 2.51}, "Ta": {"count": 8, "shortest_Å": 2.57, "mean_Å": 2.92}}, "charge_e": -1.07, "volume_Å³": 21.2, "moment_μB": 0.0, "atoms_near": "Si -1.35 -1.28 -1.69; Ta 1.91 1.67 0.44; Ta -2.31 0.61 1.17; Ta 0.54 0.49 -2.59; Ta -0.01 -1.16 2.53; Ta -2.00 -2.13 0.73; Ta -0.36 2.30 2.01; Ta -0.28 2.83 -1.36; Si 2.78 -0.74 -1.33; Ta 3.04 -0.77 1.28; Si 1.68 0.89 2.95"}, "moving_most_across_the_top": "the guest", "at_the_end": {"neighbours": {"Si": {"count": 3, "shortest_Å": 2.53, "mean_Å": 2.62}, "Ta": {"count": 8, "shortest_Å": 2.64, "mean_Å": 2.94}}, "charge_e": -0.89, "volume_Å³": 19.4, "moment_μB": 0.0}, "jump_Å": 2.5, "neighbours_left_behind": 6, "other_atoms_that_moved_over_1_Å": [], "band": [[0.0, 0.0], [0.1, 0.08], [0.3, 0.51], [0.7, 0.97], [1.2, 1.08], [1.7, 1.03], [2.1, 0.76], [2.5, 0.13], [2.5, 0.19], [2.5, 0.17]], "band's_warnings": ["neb_end_point"], "other_bands'_tops_eV": ["1.20"], "moved_with_spin": false, "rise_in_the_cell's_pressure_from_start_to_top_GPa": -0.11, "estimated_change_at_a_relaxed_volume_eV": {"barrier": -0.01}}}, {"hop": 2, "cell": 1, "between_sites_of": "Ta", "barrier_eV": {"r²SCAN": 1.46, "PBEsol": 1.34, "RPBE": 1.28}, "end_over_start_eV": {"r²SCAN": -0.02, "PBEsol": -0.2, "RPBE": -0.01}, "substitution_energy_eV": {"r²SCAN": -0.19, "PBEsol": -0.23, "RPBE": -0.22}, "binding_to_the_vacancy_eV": {"r²SCAN": 0.32, "PBEsol": 0.29, "RPBE": 0.27}, "activation_over_the_host's_own_atom_eV": {"r²SCAN": 0.54, "PBEsol": 0.54, "RPBE": 0.46}, "barrier_of_the_host's_own_atom_eV": {"r²SCAN": 0.61, "PBEsol": 0.51, "RPBE": 0.55}, "vacancy's_formation_energy_with_no_guest_eV": {"r²SCAN": 3.33, "PBEsol": 3.31, "RPBE": 3.03}, "log10_of_the_hop's_rate_per_s": {"100 °C": {"r²SCAN": -6.9, "PBEsol": -5.2, "RPBE": -4.4, "spread": 2.5}, "400 °C": {"r²SCAN": 2.2, "PBEsol": 3.1, "RPBE": 3.5, "spread": 1.3}}, "in_r²SCAN": {"with_no_vacancy": {"distance_from_the_site_Å": 0.1, "neighbours": {"Si": {"count": 3, "shortest_Å": 2.38, "mean_Å": 2.47}, "Ta": {"count": 11, "shortest_Å": 2.66, "mean_Å": 3.15}}, "charge_e": -1.02, "volume_Å³": 19.2, "moment_μB": 0.0}, "at_the_start": {"neighbours": {"Si": {"count": 3, "shortest_Å": 2.38, "mean_Å": 2.45}, "Ta": {"count": 10, "shortest_Å": 2.6, "mean_Å": 3.18}}, "charge_e": -1.04, "volume_Å³": 20.3, "moment_μB": 0.0, "atoms_near": "Si 1.95 0.42 1.30; Si -1.80 1.50 0.61; Si -1.21 -0.51 -2.19; Ta 0.68 -2.16 -1.27; Ta -2.79 -0.95 -0.12; Ta -1.59 -0.45 2.47; Ta 1.01 -1.93 2.08; Ta 2.34 1.80 -1.06; Ta 0.10 2.45 2.03; Ta -0.19 3.16 -1.10; Ta -1.05 -3.26 0.70; Ta 3.23 -0.67 -1.24; Ta -2.60 1.65 -1.78"}, "at_the_top": {"neighbours": {"Si": {"count": 2, "shortest_Å": 2.38, "mean_Å": 2.6}, "Ta": {"count": 7, "shortest_Å": 2.57, "mean_Å": 3.06}}, "charge_e": -0.77, "volume_Å³": 20.4, "moment_μB": 0.0, "atoms_near": "Si -1.84 -1.29 -0.79; Ta 2.10 1.33 0.64; Ta 0.28 -2.61 0.42; Ta -0.56 2.71 0.35; Si -1.85 0.71 1.98; Si -1.39 1.81 -2.06; Si 1.44 -0.32 2.72; Ta -2.94 1.01 -0.27; Ta 2.87 -1.24 0.30; Ta -0.55 -2.44 -2.50; Si 1.97 -2.40 -1.78; Ta 1.23 2.39 -2.36"}, "moving_most_across_the_top": "the guest", "at_the_end": {"neighbours": {"Si": {"count": 3, "shortest_Å": 2.4, "mean_Å": 2.63}, "Ta": {"count": 10, "shortest_Å": 2.68, "mean_Å": 3.09}}, "charge_e": -0.87, "volume_Å³": 19.6, "moment_μB": 0.0}, "jump_Å": 2.8, "neighbours_left_behind": 7, "other_atoms_that_moved_over_1_Å": [], "band": [[0.0, 0.0], [0.2, 0.07], [0.7, 0.32], [1.1, 0.95], [1.7, 1.46], [2.3, 0.61], [2.7, 0.0], [2.8, -0.1]], "moved_with_spin": false, "rise_in_the_cell's_pressure_from_start_to_top_GPa": 0.03, "estimated_change_at_a_relaxed_volume_eV": {"barrier": 0.0}}}, {"hop": 3, "cell": 2, "between_sites_of": "Ta", "barrier_eV": {"r²SCAN": 1.36, "PBEsol": 1.15, "RPBE": 1.22}, "end_over_start_eV": {"r²SCAN": -0.5, "PBEsol": -0.71, "RPBE": -0.55}, "substitution_energy_eV": {"r²SCAN": -1.21, "PBEsol": -1.07, "RPBE": -1.1}, "binding_to_the_vacancy_eV": {"r²SCAN": 0.1, "PBEsol": 0.08, "RPBE": 0.12}, "activation_over_the_host's_own_atom_eV": {"r²SCAN": 0.85, "PBEsol": 0.75, "RPBE": 0.68}, "barrier_of_the_host's_own_atom_eV": {"r²SCAN": 0.41, "PBEsol": 0.32, "RPBE": 0.41}, "vacancy's_formation_energy_with_no_guest_eV": {"r²SCAN": 3.22, "PBEsol": 3.25, "RPBE": 3.02}, "log10_of_the_hop's_rate_per_s": {"100 °C": {"r²SCAN": -5.4, "PBEsol": -2.7, "RPBE": -3.6, "spread": 2.7}, "400 °C": {"r²SCAN": 3.0, "PBEsol": 4.5, "RPBE": 4.0, "spread": 1.5}}, "in_r²SCAN": {"with_no_vacancy": {"distance_from_the_site_Å": 0.1, "neighbours": {"Si": {"count": 1, "shortest_Å": 2.36, "mean_Å": 2.36}, "Ta": {"count": 12, "shortest_Å": 2.51, "mean_Å": 2.99}}, "charge_e": -1.49, "volume_Å³": 19.5, "moment_μB": 0.0}, "at_the_start": {"neighbours": {"Si": {"count": 1, "shortest_Å": 2.37, "mean_Å": 2.37}, "Ta": {"count": 11, "shortest_Å": 2.52, "mean_Å": 2.98}}, "charge_e": -1.49, "volume_Å³": 21.0, "moment_μB": 0.0, "atoms_near": "Si -1.01 -0.49 -2.09; Ta 1.31 0.99 1.91; Ta 1.77 -1.84 0.28; Ta -1.48 -0.12 2.32; Ta 1.42 0.18 -2.36; Ta -1.38 -2.39 0.09; Ta -2.96 -0.22 -0.38; Ta -1.39 2.19 -1.51; Ta 1.56 2.58 -0.33; Ta 0.52 -2.61 -2.08; Ta 3.39 0.32 -0.40; Ta 0.49 -2.26 2.73"}, "at_the_top": {"neighbours": {"Si": {"count": 1, "shortest_Å": 2.75, "mean_Å": 2.75}, "Ta": {"count": 7, "shortest_Å": 2.39, "mean_Å": 2.91}}, "charge_e": -0.92, "volume_Å³": 21.0, "moment_μB": 0.0, "atoms_near": "Ta 1.91 -0.49 1.36; Ta -0.90 1.04 -2.10; Ta -0.93 -1.51 2.02; Si -0.27 -1.67 -2.17; Ta 2.28 1.38 -0.77; Ta -2.47 -1.49 -0.86; Si 0.44 0.18 3.29; Ta 1.17 2.44 2.05; Si -3.12 -0.29 1.37"}, "moving_most_across_the_top": "the guest", "at_the_end": {"neighbours": {"Si": {"count": 3, "shortest_Å": 2.61, "mean_Å": 2.78}, "Ta": {"count": 10, "shortest_Å": 2.62, "mean_Å": 3.05}}, "charge_e": -0.95, "volume_Å³": 20.0, "moment_μB": 0.0}, "jump_Å": 2.84, "neighbours_left_behind": 7, "other_atoms_that_moved_over_1_Å": [], "band": [[0.0, 0.0], [0.4, 0.31], [1.0, 0.84], [1.5, 1.25], [2.0, 0.52], [2.6, -0.35], [2.8, -0.56]], "moved_with_spin": false, "rise_in_the_cell's_pressure_from_start_to_top_GPa": -0.32, "estimated_change_at_a_relaxed_volume_eV": {"barrier": -0.02}}}, {"hop": 4, "cell": 3, "between_sites_of": "Ta", "barrier_eV": {"r²SCAN": 0.99, "PBEsol": 0.91, "RPBE": 0.9}, "end_over_start_eV": {"r²SCAN": 0.45, "PBEsol": 0.43, "RPBE": 0.39}, "substitution_energy_eV": {"r²SCAN": -0.52, "PBEsol": -0.49, "RPBE": -0.48}, "binding_to_the_vacancy_eV": {"r²SCAN": -0.21, "PBEsol": -0.22, "RPBE": -0.18}, "activation_over_the_host's_own_atom_eV": {"r²SCAN": 0.38, "PBEsol": 0.37, "RPBE": 0.31}, "barrier_of_the_host's_own_atom_eV": {"r²SCAN": 0.83, "PBEsol": 0.76, "RPBE": 0.78}, "vacancy's_formation_energy_with_no_guest_eV": {"r²SCAN": 1.88, "PBEsol": 1.84, "RPBE": 1.73}, "log10_of_the_hop's_rate_per_s": {"100 °C": {"r²SCAN": -0.5, "PBEsol": 0.6, "RPBE": 0.7, "spread": 1.2}, "400 °C": {"r²SCAN": 5.7, "PBEsol": 6.4, "RPBE": 6.4, "spread": 0.7}}, "in_r²SCAN": {"with_no_vacancy": {"distance_from_the_site_Å": 0.0, "neighbours": {"Si": {"count": 4, "shortest_Å": 2.35, "mean_Å": 2.59}, "Ta": {"count": 10, "shortest_Å": 2.57, "mean_Å": 3.07}}, "charge_e": -1.03, "volume_Å³": 18.2, "moment_μB": 0.0}, "at_the_start": {"neighbours": {"Si": {"count": 4, "shortest_Å": 2.33, "mean_Å": 2.61}, "Ta": {"count": 8, "shortest_Å": 2.58, "mean_Å": 3.04}}, "charge_e": -0.94, "volume_Å³": 19.2, "moment_μB": 0.0, "atoms_near": "Si -0.30 -0.91 2.12; Si -0.38 -0.89 -2.33; Ta 0.98 2.35 0.39; Si 2.65 0.18 -0.03; Si -0.65 2.34 -1.60; Ta -2.67 -0.71 0.92; Ta -1.90 2.19 0.81; Ta 1.69 1.01 -2.28; Ta 1.97 -1.82 -1.52; Ta -2.65 0.31 -1.58; Ta 1.83 -2.24 1.50; Ta 2.18 0.50 2.49"}, "at_the_top": {"neighbours": {"Si": {"count": 2, "shortest_Å": 2.32, "mean_Å": 2.35}, "Ta": {"count": 10, "shortest_Å": 2.65, "mean_Å": 3.18}}, "charge_e": -1.07, "volume_Å³": 20.1, "moment_μB": 0.0, "atoms_near": "Si 0.00 0.21 2.31; Si -0.14 0.04 -2.39; Ta -2.43 0.10 1.06; Ta 0.26 -2.72 -0.35; Ta 2.23 -0.90 -1.43; Ta 2.10 -1.26 1.68; Si 2.87 1.06 0.16; Ta -2.46 1.18 -1.43; Ta 1.86 1.91 -2.05; Ta 1.20 3.19 0.60; Ta -1.62 2.98 1.00; Si -0.39 3.25 -1.40; Ta -2.30 -1.54 -2.30"}, "moving_most_across_the_top": "the guest", "at_the_end": {"neighbours": {"Si": {"count": 1, "shortest_Å": 2.48, "mean_Å": 2.48}, "Ta": {"count": 10, "shortest_Å": 2.55, "mean_Å": 3.0}}, "charge_e": -1.01, "volume_Å³": 19.9, "moment_μB": 0.0}, "jump_Å": 2.71, "neighbours_left_behind": 8, "other_atoms_that_moved_over_1_Å": [], "band": [[0.0, 0.0], [0.2, 0.12], [1.0, 1.04], [1.5, 0.66], [1.9, 0.28], [2.0, 0.33], [2.2, 0.38], [2.7, 0.4]], "band's_warnings": ["neb_end_point"], "moved_with_spin": false, "rise_in_the_cell's_pressure_from_start_to_top_GPa": 0.05, "estimated_change_at_a_relaxed_volume_eV": {"barrier": 0.01}}}], "run_times": ["r²SCAN relaxations and elastic bands in our DFT code, for a hop into a vacancy, 3 runs (99 atoms): 36 to 43 s each on one H200.", "searches for lower electronic states, and single points in r²SCAN, PBEsol and RPBE, in our DFT code, 10 runs (99 to 100 atoms): 44 to 151 s each on one H200.", "a search for paths on the learned potential PET-MAD-S 1.6, 4 runs (99 atoms): 320 to 474 s each on 4 vCPUs (AMD EPYC, Intel Xeon).", "r²SCAN relaxations and elastic bands in our DFT code, for a hop into a vacancy, 4 runs (99 atoms): 542 to 1,897 s each on 16 vCPUs (AMD EPYC).", "r²SCAN relaxations in our DFT code, of a guest on the host's site, 4 runs (100 atoms): 236 to 319 s each on 8 vCPUs (AMD EPYC).", "searches for lower electronic states, and single points in r²SCAN, PBEsol and RPBE, in our DFT code, 4 runs (100 atoms): 1,600 to 2,098 s each on 16 vCPUs (AMD EPYC).", "r²SCAN relaxations and elastic bands in our DFT code, for a hop into a vacancy (99 atoms): 42 s on one H100.", "r²SCAN relaxation of an element's crystal in our DFT code, 2 runs (1 to 2 atoms): 11 to 12 s each on 8 vCPUs (AMD EPYC).", "PBEsol relaxation of an element's crystal in our DFT code, 2 runs (1 to 2 atoms): 8 to 9 s each on 8 vCPUs (AMD EPYC).", "RPBE relaxation of an element's crystal in our DFT code, 2 runs (1 to 2 atoms): 8 to 9 s each on 8 vCPUs (AMD EPYC).", "searches for lower electronic states, and single points in r²SCAN, PBEsol and RPBE, in our DFT code (100 atoms): 52 s on one H100."]}